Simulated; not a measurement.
{"series": "Binding of C₂H₈N₂, to give Ru(III) with n × ethylenediamine, at a net charge of +3", "what_changes": "the number of ligands, n", "about": "These values are gathered from the members' own records, and the series may have further members that aren't given here. A pair of members is compared in the methods that have both. The methods disagree on it if two put it in opposite orders, each by more than any stated margin, and it's otherwise too close to tell if one is within that margin. Signs are counted likewise. A percentage is null where the mean size is within the margin. Agreement between methods doesn't show that they're right.", "quantities": [{"quantity": "log₁₀ K of binding, with 12 outer waters", "methods_and_checks": ["Single points in def2-TZVPD and SMD water, with any CCSD(T) in a local approximation (DLPNO) and near its basis limit, on B3LYP-D4's structures and vibrations of the lowest forms that a learned potential proposed, at 25 °C. Any CCSD(T) has ωB97M-V's outer waters. All methods share their arrangements, which scatter by about 6 kJ/mol a solute, so small differences between members may be chance. Against 553 binding constants that were measured, or follow from measured constants, ωB97M-V's values with 12 outer waters were 2.5 powers of ten off on average (50% of their mean size), with a mean error of +1.8. The other methods' average misses were: PBE0-D3(BJ) 3.3, r²SCAN-D4 2.9, CCSD(T) 2.5 (on 131). Between like-charged cases that differ only in the ion or the ligand, the 2741 changes were off by 67% of their measured mean size, and 92% of the 1754 of a power of ten or more had the right sign. Within one oxidation state, the 2708 changes were off by 67% of their measured mean size, and 92% of the 1736 of a power of ten or more had the right sign. The check of ωB97M-V, whose marks were 2 powers of ten, 50% and 85%, was missed."], "members": [{"member": "n = 1", "note": "[Ru(H₂O)₆]³⁺ + C₂H₈N₂ ⇌ [Ru(C₂H₈N₂)(H₂O)₄]³⁺ + 2 H₂O. Its record lists a doubt.", "ωB97M-V": 21.8, "PBE0-D3(BJ)": 22.6, "r²SCAN-D4": 21.4}, {"member": "n = 2", "note": "[Ru(C₂H₈N₂)(H₂O)₄]³⁺ + C₂H₈N₂ ⇌ [Ru(C₂H₈N₂)₂(H₂O)₂]³⁺ + 2 H₂O. Its record lists a doubt.", "ωB97M-V": 16.1, "PBE0-D3(BJ)": 17.7, "r²SCAN-D4": 14.9}, {"member": "n = 3", "note": "[Ru(C₂H₈N₂)₂(H₂O)₂]³⁺ + C₂H₈N₂ ⇌ [Ru(C₂H₈N₂)₃]³⁺ + 2 H₂O. Its record lists a doubt.", "ωB97M-V": 15.2, "PBE0-D3(BJ)": 16.3, "r²SCAN-D4": 13.4}], "agreement": {"margin": 0.5, "all methods": {"on_each_member's_sign": {"agree": 3, "disagree": 0}, "on_each_pair's_order": {"agree": 3, "disagree": 0}}, "PBE0-D3(BJ) against ωB97M-V": {"on_each_member's_sign": {"agree": 3, "disagree": 0}, "on_each_pair's_order": {"agree": 3, "disagree": 0}, "mean_difference": 1.17, "mean_absolute_difference_as_percent_of_the_mean_size": 6.6, "mean_absolute_difference_in_changes_between_members_as_percent_of_their_mean_size": 12.1}, "r²SCAN-D4 against ωB97M-V": {"on_each_member's_sign": {"agree": 3, "disagree": 0}, "on_each_pair's_order": {"agree": 3, "disagree": 0}, "mean_difference": -1.13, "mean_absolute_difference_as_percent_of_the_mean_size": 6.4, "mean_absolute_difference_in_changes_between_members_as_percent_of_their_mean_size": 21.2}}}, {"quantity": "log₁₀ K of binding, with no outer waters", "methods_and_checks": ["Single points in def2-TZVPD and SMD water, with any CCSD(T) in a local approximation (DLPNO) and near its basis limit, on B3LYP-D4's structures and vibrations of the lowest forms that a learned potential proposed, at 25 °C. Each species' form was chosen by ωB97M-V, allowing for outer waters, and so needn't be its lowest without them, or in another method. Against 553 binding constants that were measured, or follow from measured constants, ωB97M-V's values with no outer waters were 9.3 powers of ten off on average (185% of their mean size), with a mean error of +9.3. The other methods' average misses were: PBE0-D3(BJ) 10.0, r²SCAN-D4 10.1, LC-ωPBE-D3(BJ) 10.4, CCSD(T) 9.1 (on 188). Between like-charged cases that differ only in the ion or the ligand, the 2741 changes were off by 121% of their measured mean size, and 93% of the 1754 of a power of ten or more had the right sign. Within one oxidation state, the 2708 changes were off by 120% of their measured mean size, and 93% of the 1736 of a power of ten or more had the right sign. The check of ωB97M-V, whose marks were 2 powers of ten, 50% and 85%, was missed."], "members": [{"member": "n = 1", "note": "[Ru(H₂O)₆]³⁺ + C₂H₈N₂ ⇌ [Ru(C₂H₈N₂)(H₂O)₄]³⁺ + 2 H₂O. Its record lists a doubt.", "ωB97M-V": 28.7, "PBE0-D3(BJ)": 30.8, "r²SCAN-D4": 29.5, "LC-ωPBE-D3(BJ)": 31.1}, {"member": "n = 2", "note": "[Ru(C₂H₈N₂)(H₂O)₄]³⁺ + C₂H₈N₂ ⇌ [Ru(C₂H₈N₂)₂(H₂O)₂]³⁺ + 2 H₂O. Its record lists a doubt.", "ωB97M-V": 23.2, "PBE0-D3(BJ)": 25.1, "r²SCAN-D4": 23.6, "LC-ωPBE-D3(BJ)": 25.7}, {"member": "n = 3", "note": "[Ru(C₂H₈N₂)₂(H₂O)₂]³⁺ + C₂H₈N₂ ⇌ [Ru(C₂H₈N₂)₃]³⁺ + 2 H₂O. Its record lists a doubt.", "ωB97M-V": 20.1, "PBE0-D3(BJ)": 21.8, "r²SCAN-D4": 20.0, "LC-ωPBE-D3(BJ)": 22.6}], "agreement": {"margin": 0.5, "all methods": {"on_each_member's_sign": {"agree": 3, "disagree": 0}, "on_each_pair's_order": {"agree": 3, "disagree": 0}}, "PBE0-D3(BJ) against ωB97M-V": {"on_each_member's_sign": {"agree": 3, "disagree": 0}, "on_each_pair's_order": {"agree": 3, "disagree": 0}, "mean_difference": 1.9, "mean_absolute_difference_as_percent_of_the_mean_size": 7.9, "mean_absolute_difference_in_changes_between_members_as_percent_of_their_mean_size": 4.7}, "r²SCAN-D4 against ωB97M-V": {"on_each_member's_sign": {"agree": 3, "disagree": 0}, "on_each_pair's_order": {"agree": 3, "disagree": 0}, "mean_difference": 0.367, "mean_absolute_difference_as_percent_of_the_mean_size": 1.8, "mean_absolute_difference_in_changes_between_members_as_percent_of_their_mean_size": 10.5}, "LC-ωPBE-D3(BJ) against ωB97M-V": {"on_each_member's_sign": {"agree": 3, "disagree": 0}, "on_each_pair's_order": {"agree": 3, "disagree": 0}, "mean_difference": 2.47, "mean_absolute_difference_as_percent_of_the_mean_size": 10.3, "mean_absolute_difference_in_changes_between_members_as_percent_of_their_mean_size": 1.2}}}, {"quantity": "the product's shortest bond from the centre to that ligand, in Å", "methods_and_checks": ["B3LYP-D4 in C-PCM water, with no outer waters. Each species' form was chosen by ωB97M-V, allowing for outer waters, and so needn't be its lowest without them, or in another method."], "members": [{"member": "n = 1", "note": "In [Ru(C₂H₈N₂)(H₂O)₄]³⁺.", "B3LYP-D4": 2.069}, {"member": "n = 2", "note": "In [Ru(C₂H₈N₂)₂(H₂O)₂]³⁺.", "B3LYP-D4": 2.075}, {"member": "n = 3", "note": "In [Ru(C₂H₈N₂)₃]³⁺.", "B3LYP-D4": 2.119}]}]}